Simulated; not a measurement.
{"material": "amorphous Ti₅₆Zr₄₄ oxide", "family": "amorphous high-κ oxides", "design": {"base": "Zr", "second": "Ti", "second_percent": 56, "third": null, "third_percent": 0, "fourth": null, "fourth_percent": 0, "nitrogen": 0}, "nominal_atomic_percent": {"O": 66.67, "Ti": 18.67, "Zr": 14.67}, "method": "One cell of this glass, which learned potentials quenched from the melt and DFT then relaxed. One cell's values scatter about the glass's. Springs kept the hot anions from pairing. So fast a quench leaves more disorder than a real glass has, and the composition may really crystallise or unmix. VASP then calculated the cells in r²SCAN+rVV10 at one k-point, without spin. A cell counts as relaxed if no force is over 0.15 eV/Å. A learned potential proposes how the ions follow a strain or a field, and directions in which it slides are pinned. That can leave one cell's modulus a fifth too high. The moduli are Voigt's averages, an upper bound. Neighbours are counted within 1.32 times the cation's usual distance to its three nearest anions, and their means are over the cations. The mean bond length averages each kind of bond's median. The formation energy is from the elements' crystals and molecules, whose runs had their own cutoff and k-meshes, with no correction. The electrons' responses are plain r²SCAN's. The spectrum is of independent electrons on a finer mesh, with the empty bands raised by HSE06's shift. Tauc's line is fitted where α is 30,000 to 200,000 per cm, and no gap is given where it ends well below the cells' lowest transitions. The index is at 633 nm, from ε∞ in a finite field, with that spectrum's dispersion.", "check_against_measurements": {"summary": "Against measurements on dense films and bulk glasses of oxides and oxynitrides, this method's mean error, and its root-mean-square error in a change, were: density 1% low and 5% (45 cases); Young's modulus 18% low and 21% (29 cases); index 1% high and 3% (34 cases); dielectric constant κ 3% low and 37% (76 cases); Tauc gap 13% low and 23% (31 cases, and 1 with no value). Over amorphous materials of all sorts, they were 1% high and 2% for 50 bond lengths, and 1% high and 13% for 53 coordination numbers. No formation energy or thermal conductivity was compared.", "properties": {"density": {"bar": "met", "least_change_taken_as_resolved": "12%"}, "Young's modulus": {"bar": "missed, with an error in a change of 21% (23% among films), against a bar of 11% and 64% for predicting no change", "least_change_taken_as_resolved": "26%"}, "refractive index": {"bar": "missed, with an error in a change of 4.1% among films, against a bar of 3.5% and 19% for predicting no change", "least_change_taken_as_resolved": "7%"}, "dielectric constant κ": {"bar": "missed, with an error in a change of 37% (45% among films), against a bar of 15% and 90% for predicting no change", "least_change_taken_as_resolved": "57%"}, "Tauc gap": {"bar": "missed, with an error in a change of 23%, against a bar of 9% and 39% for predicting no change", "least_change_taken_as_resolved": "26%"}, "mean bond length": {"bar": "missed, with an error in a change of 2.7% among films, against a bar of 2% and 22% for predicting no change", "least_change_taken_as_resolved": "4%"}, "mean coordination number": {"bar": "missed, with an error in a change of 13% (15% among films), against a bar of 10% and 69% for predicting no change", "least_change_taken_as_resolved": "17%"}}}, "known_limit": "In the comparison with measurements, five of nine films with much La or Zr had a calculated κ of 1.6 to 1.8 times the measured one, though two of LaLuO₃ had a third too little. So a rise in κ that comes from adding either may not be real.", "atoms_in_the_cell": {"O": 68, "Ti": 19, "Zr": 15}, "density_g_per_cm3": 4.731, "youngs_modulus_gpa": 140.687, "mean_coordination": 6.206, "mean_bond_length_angstrom": 2.044, "formation_energy_ev_per_atom": -3.467, "bulk_modulus_gpa": 128.386, "shear_modulus_gpa": 53.397, "failures": [], "structure_from_the_learned_potential": {"cubic_cell_side_angstrom": 10.568, "positions_angstrom": {"O": [[4.909, 4.968, 1.199], [1.005, 7.484, 9.68], [2.893, 6.172, 6.508], [8.876, 0.473, 2.547], [9.301, 7.729, 8.815], [6.397, 7.516, 4.023], [0.966, 1.024, 4.782], [10.563, 9.904, 0.53], [2.716, 6.416, 1.642], [5.962, 0.697, 7.753], [0.159, 5.269, 0.68], [2.231, 3.797, 10.052], [7.984, 7.093, 6.071], [9.48, 2.003, 0.616], [1.504, 1.472, 2.061], [2.085, 4.011, 2.024], [7.714, 2.506, 7.835], [1.605, 1.42, 10.096], [6.492, 2.276, 3.562], [2.959, 9.527, 9.916], [1.073, 7.078, 3.507], [4.096, 0.518, 1.141], [3.27, 0.103, 4.002], [6.147, 5.044, 3.755], [2.736, 3.107, 5.02], [6.263, 6.851, 8.976], [9.86, 3.834, 2.512], [9.733, 0.466, 6.577], [6.116, 9.889, 2.855], [5.125, 9.51, 5.699], [7.387, 0.1, 5.389], [3.497, 3.854, 7.699], [0.815, 9.469, 7.998], [0.865, 4.773, 4.603], [4.133, 2.177, 3.169], [2.173, 9.088, 1.671], [3.787, 8.08, 7.809], [8.984, 5.755, 3.868], [7.239, 9.003, 7.401], [4.434, 1.978, 9.276], [9.258, 7.459, 2.218], [1.394, 2.367, 7.47], [8.077, 4.398, 5.793], [4.584, 8.043, 1.155], [10.281, 3.621, 6.357], [9.04, 2.348, 4.286], [7.675, 9.311, 0.933], [8.439, 8.809, 4.243], [8.57, 6.088, 0.012], [5.529, 6.961, 6.314], [2.296, 8.934, 5.879], [3.665, 5.279, 3.84], [3.058, 0.605, 7.674], [7.038, 1.263, 0.834], [10.017, 3.858, 9.248], [7.656, 4.256, 1.367], [3.496, 6.25, 9.758], [5.103, 2.042, 5.774], [5.728, 4.396, 9.033], [0.13, 9.303, 4.092], [8.477, 5.483, 8.15], [0.058, 7.38, 5.995], [5.569, 4.557, 6.322], [5.691, 9.733, 9.914], [0.779, 5.616, 7.912], [8.921, 10.393, 9.261], [6.744, 6.804, 1.644], [3.727, 7.821, 3.976]], "Ti": [[2.403, 0.209, 0.783], [10.152, 5.805, 9.489], [7.755, 7.276, 7.976], [9.965, 7.465, 4.352], [2.731, 2.317, 8.859], [9.127, 5.523, 1.778], [6.965, 8.705, 5.482], [2.4, 1.772, 3.679], [8.919, 0.211, 0.617], [6.847, 5.697, 5.314], [9.594, 4.078, 4.63], [10.453, 9.049, 9.497], [5.893, 10.425, 0.981], [1.968, 5.411, 3.245], [3.196, 4.963, 0.558], [4.01, 8.04, 5.805], [7.635, 8.266, 2.436], [3.052, 7.923, 0.316], [8.999, 3.826, 7.665]], "Zr": [[0.616, 3.076, 0.714], [1.286, 0.475, 6.699], [5.536, 2.715, 7.701], [8.083, 2.462, 2.337], [5.368, 0.62, 4.221], [4.496, 9.957, 8.402], [4.948, 6.625, 2.708], [9.383, 0.288, 4.488], [4.584, 5.847, 7.9], [2.038, 9.001, 3.683], [1.747, 4.209, 6.507], [7.946, 0.396, 7.583], [6.612, 5.419, 0.003], [1.49, 7.48, 7.443], [4.842, 3.58, 4.435]]}}, "structure_relaxed_by_dft": {"cubic_cell_side_angstrom": 10.571, "positions_angstrom": {"O": [[4.887, 4.976, 1.198], [1.005, 7.493, 9.709], [2.901, 6.178, 6.505], [8.878, 0.479, 2.55], [9.341, 7.723, 8.809], [6.377, 7.546, 4.003], [0.963, 0.988, 4.741], [10.564, 9.922, 0.537], [2.7, 6.427, 1.637], [5.966, 0.688, 7.749], [0.165, 5.292, 0.679], [2.233, 3.798, 10.047], [7.997, 7.096, 6.063], [9.482, 2.001, 0.622], [1.519, 1.488, 2.046], [2.069, 4.025, 2.016], [7.725, 2.495, 7.85], [1.606, 1.43, 10.089], [6.487, 2.305, 3.564], [2.953, 9.525, 9.922], [1.068, 7.093, 3.529], [4.104, 0.518, 1.142], [3.274, 0.119, 4.03], [6.138, 5.068, 3.757], [2.75, 3.098, 5.037], [6.291, 6.826, 8.947], [9.847, 3.854, 2.514], [9.745, 0.461, 6.574], [6.109, 9.909, 2.855], [5.126, 9.504, 5.687], [7.383, 0.094, 5.394], [3.502, 3.86, 7.709], [0.825, 9.478, 8.009], [0.866, 4.761, 4.592], [4.137, 2.171, 3.178], [2.171, 9.114, 1.684], [3.796, 8.08, 7.804], [8.959, 5.759, 3.896], [7.259, 8.994, 7.391], [4.424, 1.949, 9.264], [9.256, 7.443, 2.214], [1.398, 2.364, 7.442], [8.058, 4.358, 5.787], [4.579, 8.055, 1.166], [10.285, 3.662, 6.377], [9.053, 2.349, 4.287], [7.687, 9.318, 0.948], [8.424, 8.803, 4.235], [8.571, 6.082, 10.569], [5.545, 6.981, 6.285], [2.296, 8.947, 5.885], [3.646, 5.267, 3.826], [3.053, 0.596, 7.668], [7.037, 1.259, 0.83], [10.036, 3.843, 9.273], [7.652, 4.255, 1.362], [3.508, 6.26, 9.756], [5.114, 2.049, 5.787], [5.738, 4.384, 9.045], [0.112, 9.271, 4.141], [8.529, 5.49, 8.122], [0.082, 7.348, 6.028], [5.575, 4.571, 6.331], [5.693, 9.708, 9.923], [0.817, 5.616, 7.955], [8.918, 10.373, 9.266], [6.737, 6.809, 1.639], [3.704, 7.826, 3.977]], "Ti": [[2.406, 0.218, 0.776], [10.173, 5.831, 9.498], [7.785, 7.275, 7.977], [9.96, 7.458, 4.391], [2.723, 2.321, 8.832], [9.126, 5.537, 1.771], [6.95, 8.694, 5.479], [2.393, 1.798, 3.681], [8.912, 0.222, 0.604], [6.877, 5.688, 5.309], [9.589, 4.081, 4.638], [10.471, 9.061, 9.513], [5.891, 10.423, 0.984], [1.952, 5.431, 3.233], [3.178, 4.966, 0.542], [4.01, 8.032, 5.806], [7.628, 8.26, 2.44], [3.04, 7.929, 0.334], [9.025, 3.81, 7.708]], "Zr": [[0.619, 3.075, 0.701], [1.29, 0.452, 6.679], [5.548, 2.717, 7.713], [8.079, 2.467, 2.34], [5.363, 0.628, 4.235], [4.504, 9.968, 8.408], [4.924, 6.626, 2.714], [9.374, 0.277, 4.48], [4.596, 5.844, 7.893], [2.031, 9.036, 3.704], [1.748, 4.23, 6.504], [7.95, 0.393, 7.571], [6.601, 5.416, 0.015], [1.513, 7.491, 7.472], [4.854, 3.583, 4.441]]}}, "run_times": ["melt and quench on the learned potential PET-MAD-S 1.6 (with VASP's single points, to correct its pressure), 6 runs (102 atoms): 11,440 to 12,103 s each on 4 vCPUs (AMD EPYC).", "r²SCAN+rVV10 relaxation in VASP, 6 runs (102 atoms): 430 to 1,301 s each on 16 vCPUs (AMD EPYC, Intel Xeon).", "r²SCAN response to a field in VASP, 4 runs (102 atoms): 1,087 to 2,893 s each on 16 vCPUs (AMD EPYC, Intel Xeon).", "r²SCAN+rVV10 force constants in VASP, 4 runs (102 atoms): 555 to 1,235 s each on 16 vCPUs (AMD EPYC, Intel Xeon).", "r²SCAN+rVV10 elastic constants in VASP, 6 runs (102 atoms): 1,015 to 4,184 s each on 16 vCPUs (AMD EPYC, Intel Xeon).", "HSE06 levels in VASP, 4 runs (102 atoms): 229 to 415 s each on 16 vCPUs (AMD EPYC, Intel Xeon).", "r²SCAN optical spectrum in VASP, 4 runs (102 atoms): 701 to 1,091 s each on 16 vCPUs (AMD EPYC, Intel Xeon)."]}